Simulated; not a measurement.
{"formula": "TmAu2", "space_group": "I4/mmm", "property": "relaxed structure and ground state", "method": {"name": "RPBE", "program": "our DFT code", "in_general": "The crystal is relaxed with density functional theory in our DFT code, a plane-wave PAW code, using RPBE, a GGA functional, with spin. DFT starts from a learned potential's guess (PET-MAD or PET-OMat) where that lies near the starting structure, and from the starting structure too where the guess goes far. A few collinear magnetic orders are tried wherever a moment survives, and the relaxation keeps the starting symmetry unless such an order lowers it. All this is at 0 K, for perfectly ordered crystals, without zero-point energy, spin–orbit coupling, a Hubbard U or long-range dispersion forces.", "caveats": ["Holding 4f in the core can leave false steps in formation energy against La and Lu, which keep it in the valence. We haven't measured them in RPBE. A frozen 4f shell overstates the lanthanides' contraction. In our r²SCAN tests against measured cells, insulators' volumes were typically 2% too large with Pr or Nd and 1 to 2% too small with Dy to Tm, against 0.5% too large with Y, La or Lu.", "Our PAW files hold the 4f electrons of Tm in the core, as those of a trivalent ion, so its 4f moments and levels are left out unless a method treats that shell by name."]}, "notes": ["Tm is calculated as trivalent, with its 4f electrons held in the core, so their moment and levels are left out. Its PAW file is pslibrary's, regenerated by Quantum ESPRESSO 7.5's atomic code with an added f projector that was set by agreement with VASP.", "Holding 4f in the core can leave false steps in formation energy against La and Lu, which keep it in the valence. We haven't measured them in RPBE. A frozen 4f shell overstates the lanthanides' contraction. In our r²SCAN tests against measured cells, insulators' volumes were typically 2% too large with Pr or Nd and 1 to 2% too small with Dy to Tm, against 0.5% too large with Y, La or Lu."], "structure": {"cell": {"a": 3.742, "c": 9.074}, "sites": [["Tm", "2a", 0, 0, 0], ["Au", "4e", 0, 0, 0.3362]], "relaxed_in": "RPBE", "starting_structure": "a measured one from the Crystallography Open Database", "before_relaxation": {"space_group": "I4/mmm", "cell": {"a": 3.644, "c": 8.896}, "sites": [["Tm", "2a", 0, 0, 0], ["Au", "4e", 0, 0, 0.333]]}}, "values": {"volume_Å3_per_atom": 21.18, "density_g_per_cm3": 14.71, "formation_energy_eV_per_atom": -0.88, "band_gap_eV": 0.0, "magnetic_order_without_4f_moments": "none"}, "measured": ["Measured at an unlisted temperature: a = 3.644 Å and c = 8.896 Å (Atoji, The Journal of Chemical Physics, 1970; COD 1510472). The relaxed volume is 7.6% larger. In the measured cell, the relaxed fractional coordinates put every atom within 0.03 Å of its measured place."], "notes_on_the_results": {"notes": ["Relaxed TmAu₂: space group I4/mmm, 3 atoms in the primitive cell, 21.18 Å³ per atom, 14.71 g/cm³", "Neighbours: Tm has 10 Au (8 at 3.04 and 2 at 3.05 Å). Au has 5 Au (1 at 2.97 and 4 at 3.07 Å) and 5 Tm (4 at 3.04 and 1 at 3.05 Å). The shortest Tm–Tm distance is 3.74 Å.", "Formation energy: −0.880 eV per atom, from hcp Tm (space group P6_3/mmc) and fcc Au (space group Fm-3m).", "Magnetism: no moments. No lower state came from starting with parallel spins. Tm's 4f moment is left out, since its 4f electrons are held in the core.", "Band gap (RPBE): none, so it is a metal. The density of states at the Fermi level, averaged over about 0.1 eV, is 0.35 per eV per atom."]}, "run_times": {"this_calculation": ["Our DFT code, RPBE single point, 4 runs (3 atoms): from 2 s (512 k-points, light settings) to 8 s (512 k-points, spin-polarised, light settings) on 4 vCPUs, summing to 17 s.", "Our DFT code, RPBE relaxation, 2 runs (3 atoms): 12 s (600 k-points, 8 steps) and 24 s (3,888 k-points, 4 steps) on 4 vCPUs (AMD EPYC).", "Our DFT code, RPBE single point with band energies (3 atoms, 864 k-points, bands at 278 k-points): 6 s on 4 vCPUs (AMD EPYC).", "Together these used 3.9 vCPU-minutes."]}}